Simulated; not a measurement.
{"formula": "EuAuSb", "space_group": "P6_3/mmc", "property": "relaxed structure and ground state", "method": {"name": "RPBE", "program": "dft", "in_general": "The crystal is relaxed with density functional theory in a plane-wave PAW code, using RPBE, a GGA functional, with spin. DFT starts from a learned potential's guess (PET-MAD or PET-OMat) where that lies near the starting structure, and from the starting structure too where the guess goes far. A few collinear magnetic orders are tried wherever a moment survives, and the relaxation keeps the starting symmetry unless such an order lowers it. All this is at 0 K, for perfectly ordered crystals, without zero-point energy, spin–orbit coupling, a Hubbard U or long-range dispersion forces."}, "notes": ["Eu's 4f electrons are in the valence. Functionals often place such levels poorly, and we haven't tested RPBE on them."], "values": {"volume_Å3_per_atom": 28.45, "density_g_per_cm3": 9.16, "formation_energy_eV_per_atom": -0.864, "band_gap_eV": 0.0, "magnetic_order": "ferromagnetic", "net_spin_moment_μB_per_formula_unit": 6.99, "largest_atomic_spin_moment_μB": 6.88}, "structure": {"cell": {"a": 4.786, "c": 8.605}, "sites": [["Eu", "2a", 0, 0, 0], ["Au", "2c", "1/3", "2/3", 0.25], ["Sb", "2d", "1/3", "2/3", 0.75]], "relaxed_in": "RPBE", "starting_structure": "a measured one from the Crystallography Open Database", "before_relaxation": {"space_group": "P6_3/mmc", "cell": {"a": 4.669, "c": 8.486}, "sites": [["Eu", "2a", 0, 0, 0], ["Au", "2c", "1/3", "2/3", 0.25], ["Sb", "2d", "1/3", "2/3", 0.75]]}}, "measured": ["Measured at an unlisted temperature: a = 4.669 Å and c = 8.486 Å (Zeitschrift für Naturforschung B 36, 1193, 1981; COD 7209387). The relaxed volume is 6.5% larger."], "notes_on_the_results": {"notes": ["Relaxed EuAuSb: space group P6_3/mmc, 6 atoms in the primitive cell, 28.45 Å³ per atom, 9.16 g/cm³", "Neighbours: Eu has 6 Au at 3.50 Å and 6 Sb at 3.50 Å. Au has 3 Sb at 2.76 Å and 6 Eu at 3.50 Å. Sb has 3 Au at 2.76 Å and 6 Eu at 3.50 Å.", "Formation energy: −0.864 eV per atom, from hcp Eu (space group P6_3/mmc, ferromagnetic in RPBE; RPBE puts this form 24 meV per atom lower than bcc Eu), fcc Au (space group Fm-3m) and rhombohedral Sb (space group R-3m).", "Magnetism: ferromagnetic, with a net moment of 6.99 μB per formula unit (μ₀M = 0.955 T). The moments within atomic spheres, whose radii are about 0.4 of each atom's shortest bond and so grow with it, are Eu 6.88, Sb −0.03 μB.", "This is the lowest state found from six collinear starts. On the structure relaxed from parallel spins, rougher runs with fewer k-points give the states these energies in meV per Eu, by the share of Eu–Eu pairs that are opposed: parallel, 0; half at 4.30 Å and none at 4.79 Å, +6.0; none at 4.30 Å and 2/3 at 4.79 Å, +8.8; all at 4.30 Å and none at 4.79 Å, +10.2. With the full k-points, and relaxed only where that promised a gain, the best other state of short period lies 8.0 meV per Eu higher. An order that turns over less often, as with two layers up and two down, or unevenly, as with one spin in four, lies closer to parallel spins, at +5.0 meV per Eu with the full k-points, but isn't counted as the best other state. The list leaves out further states, from +10.7 up.", "Band gap (RPBE): none, as the valence and conduction bands overlap, by at least 0.59 eV. The density of states at the Fermi level, averaged over about 0.1 eV, is 0.17 per eV per atom. Its spin polarisation is 84%, in favour of the majority spin."]}, "run_times": {"this_calculation": ["RPBE single point, 10 runs (spin-polarised): from 7 s (6 atoms, 75 k-points) to 39 s (12 atoms, 324 k-points) on 4 vCPUs (AMD EPYC), summing to 3.1 min.", "RPBE single point (12 atoms, 324 k-points, spin-polarised): 49 s on 16 vCPUs (Intel Xeon).", "RPBE relaxation (6 atoms, 320 k-points, spin-polarised, 5 steps): 19 s on 4 vCPUs (AMD EPYC).", "RPBE single point with band energies, 3 runs (6 atoms, 648 k-points, spin-polarised): from 9 s (bands at 6 k-points) to 42 s (bands at 128 k-points) on 4 vCPUs (AMD EPYC), summing to 72 s.", "RPBE single point with band energies (6 atoms, 648 k-points, bands at 349 k-points, spin-polarised): 12 s on 16 vCPUs (AMD EPYC).", "Together these used 35 vCPU-minutes."]}}